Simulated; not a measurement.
{"property": "migration barrier of a dopant or an impurity", "host": "BeO", "host_structure": "wurtzite", "guest": "W", "defect": "interstitial W", "charge": 2, "unpaired_electrons": 2, "choice_of_charge": "A rough first look in r²SCAN tried the charges +6, +5, +4, +3 and +2. This one was taken as the lowest of those over part of the gap. It needn't be the stable one at a given Fermi level.", "definition": "The highest point of the lowest path that was found on which the guest can travel without end in at least one direction, counted from the defect's lowest form (a form is a relaxed local minimum), at a fixed charge and spin. As for diffusion in equilibrium, the path needn't pass through that form, though a guest that starts there has to get out of it first. The guest may take a host atom's site while that atom stays beside it (within 3.3 Å for the lowest form, unless the path has a lower one, and about 4.6 Å on the way, or 0.3 Å more in the larger cell). It leaves out the energy to form the defect, and any trapping at others.", "method": "Plane-wave PAW DFT in our DFT code, on the host's r²SCAN lattice, with the supercell fixed and all atoms free. Forms were relaxed from many starts and joined by climbing-image elastic bands, in r²SCAN at 420 eV, in 144 sites with one mean-value k-point. The search then went on from its low forms and hops in 432 sites with the Γ point. In all it took 312 relaxations and 304 bands in r²SCAN. r²SCAN's barrier is from single points on the deciding structures, at 520 eV with one mean-value k-point. HSE06's adds to each of those the change from r²SCAN to HSE06 in the 144-site cell, where both relaxed the forms and the bands. HSE06 had no search of its own. The number of unpaired electrons was held, and a path on which it changes could be lower. A charged cell has a uniform background, and no correction, which would nearly cancel in a barrier. There is no zero-point, thermal, spin–orbit or added dispersion term.", "known_errors": "Against measured barriers of interstitials, r²SCAN missed 13 in covalent semiconductors, mostly silicon, by 0.11 eV on average (at worst 0.75 too low); 5 of H, Li and He in TiO₂, SnO₂ and In₂O₃ by 0.42 eV on average (at worst 1.15 too low); and 10 loosely measured ones, most in nitrides, by 0.43 eV on average (at worst 1.15 too low). HSE06 did about as well. None was of a halogen or in HfO₂, ZrO₂ or Al₂O₃, and a measured barrier can include trapping or be along a harder direction. The search can miss a lower form or path. A second one, with other random starts and twice the effort, moved 3 of 97 barriers by over 0.1 eV. VASP, on the same structures, came within 0.02 eV of 18 r²SCAN barriers of closed-shell defects in hosts with a gap, on average, and 0.11 at worst.", "migration_barrier_eV": {"r2SCAN": 1.53, "HSE06": 1.49}, "r2SCAN_barrier_is_for_travel": "within the (0 0 1) plane", "directions": {"about": "These are r²SCAN's as relaxed, and those by extent count from form A. Directions and planes are in the conventional cell, and stand for their equivalents, which together may span more dimensions than one path does. All but the lowest had a lighter search, and so are upper bounds.", "r2SCAN_barriers_by_extent_of_travel_eV": {"within the (0 0 1) plane": 1.53, "in all three dimensions": 1.84}, "if_it_never_rests_on_a_host_site": {"r2SCAN_barrier_eV": 1.98, "from_a_form_whose_r2SCAN_energy_is_eV": 0.13, "which_is": "W between the sites. Nearest to the guest are 6 O at 2.04 to 2.15 Å and at least 6 Be at 2.14 to 2.46 Å."}}, "path": {"about": "Structures and energies here are r²SCAN's as relaxed, before the final single points, and energies count from form A. A letter stands for all of a form's copies by symmetry, and a hop may be taken either way. Up to five of the lowest forms are listed, with those on the path. Other atoms than those named may lie well off their sites.", "forms": {"A": {"r2SCAN_energy_eV": 0.0, "is": "W 0.4 Å from a site of Be, with a displaced Be atom 2.2 Å from it. Nearest to the guest are 5 O at 1.90 to 2.21 Å and 1 Be at 2.16 Å."}, "B": {"r2SCAN_energy_eV": 0.13, "is": "W between the sites. Nearest to the guest are 6 O at 2.04 to 2.15 Å and at least 6 Be at 2.14 to 2.46 Å."}, "C": {"r2SCAN_energy_eV": 0.31, "is": "W between the sites. Nearest to the guest are 6 O at 2.04 to 2.15 Å and at least 6 Be at 2.17 to 2.53 Å."}, "D": {"r2SCAN_energy_eV": 0.37, "is": "W between the sites. Nearest to the guest are 6 O at 2.05 to 2.16 Å and 5 Be at 2.16 to 2.45 Å."}, "E": {"r2SCAN_energy_eV": 0.42, "is": "W 0.3 Å from a site of Be, with a displaced Be atom 2.2 Å from it. Nearest to the guest are 5 O at 1.91 to 2.29 Å and 1 Be at 2.25 Å."}, "F": {"r2SCAN_energy_eV": 0.85, "is": "W 0.4 Å from a site of Be, with a displaced Be atom 3.5 Å from it. Nearest to the guest are 3 O at 1.89 to 1.93 Å and 1 Be at 2.22 Å."}}, "hops": [{"hop": 1, "between": ["A", "E"], "largest_moves": "Be by 0.7 Å and Be by 0.7 Å", "r2SCAN_energies_along_it_eV": [0.0, 0.19, 0.41, 0.46, 0.42]}, {"hop": 2, "between": ["E", "F"], "largest_moves": "Be by 0.8 Å and W by 0.6 Å", "r2SCAN_energies_along_it_eV": [0.42, 0.57, 0.65, 1.0, 0.85]}, {"hop": 3, "between": ["C", "F"], "largest_moves": "Be by 1.3 Å, W by 1.3 Å and Be by 1.1 Å", "r2SCAN_energies_along_it_eV": [0.31, 0.44, 0.6, 0.94, 1.09, 1.33, 1.53, 1.2, 0.85], "is_the_highest": true, "its_moments_or_occupations_change_on_the_way": true}, {"hop": 4, "between": ["B", "C"], "largest_moves": "Be by 1.2 Å", "r2SCAN_energies_along_it_eV": [0.13, 0.13, 0.29, 0.42, 0.31]}, {"hop": 5, "between": ["A", "E"], "largest_moves": "Be by 0.7 Å and Be by 0.7 Å", "r2SCAN_energies_along_it_eV": [0.0, 0.01, 0.24, 0.46, 0.42]}], "a_sequence_of_hops_that_repeats": [1, 2, 3, 4, 4, 3, 2, 5], "at_the_highest_saddle": "Nearest to the guest are 6 O at 1.97 to 2.36 Å and 4 Be at 2.28 to 2.43 Å."}, "other_spins_with_energies_over_this_lowest_form": [{"unpaired_electrons": 0, "is_a_closed_shell": true, "lowest_form_eV": {"r2SCAN": 0.02, "HSE06": -0.03}, "top_of_its_path_eV": {"r2SCAN": 1.98, "HSE06": 1.93}}], "r2SCAN_as_relaxed_by_sites_in_the_supercell_eV": {"144": 1.52, "432": 1.53, "144, for the larger cell's form and saddle": 1.52}, "structures": {"about": "The cells are the host's r²SCAN ones. The atoms are those within 4.5 Å of the guest, in Å from it, as r²SCAN relaxed them. The saddle needn't lie beside the lowest form.", "space_group": "P6_3mc (186)", "conventional_cell_ang": [[2.69, 0.0, 0.0], [-1.345, 2.33, 0.0], [0.0, 0.0, 4.37]], "supercell_ang": [[0.0, 13.979, 0.0], [-12.106, 6.99, 0.0], [0.0, 0.0, 17.479]], "lowest_form": ["W 0.00 0.00 0.00", "O -0.02 1.86 -0.37", "O 1.56 -1.22 -0.30", "O -1.59 -1.22 -0.22", "Be 1.33 0.58 1.61", "O 0.03 -0.18 2.17", "O 0.00 -0.17 -2.20", "Be 0.00 1.55 -2.01", "Be -1.46 -1.08 -1.87", "Be 1.45 -1.07 -1.93", "Be 1.43 2.25 0.25", "Be -1.43 2.31 0.36", "Be 2.75 -0.23 0.22", "Be -2.77 -0.26 0.38", "O -2.64 1.33 -0.18", "Be 1.39 -2.67 0.36", "Be -1.40 -2.67 0.38", "Be -0.14 1.45 2.71", "O 2.76 1.39 -0.23", "Be -1.39 -1.02 2.60", "O 1.37 2.08 2.05", "Be 1.36 -1.16 2.70", "O -1.36 2.16 2.01", "O 2.64 -0.17 2.03", "O 0.00 -3.35 -0.17", "O -2.68 -0.21 2.02", "O -1.33 -2.55 2.03", "Be -2.69 1.36 -1.85", "O 1.40 2.18 -2.42", "O 1.35 -2.57 2.02", "O -1.39 2.18 -2.42", "Be 2.73 1.37 -1.89", "O -2.71 -0.20 -2.37", "O 2.72 -0.20 -2.38", "O -1.34 -2.58 -2.39", "O 1.35 -2.58 -2.40", "Be 0.00 -3.35 -1.84", "Be -2.72 1.35 2.56", "O 1.41 3.78 -0.18", "O -1.39 3.79 -0.18", "Be 0.00 -0.20 -4.06", "Be 2.85 1.44 2.69", "O 4.09 -0.99 -0.18", "O -4.09 -0.99 -0.17", "Be -0.01 -3.36 2.57", "O 2.73 -3.38 -0.17", "O -2.73 -3.40 -0.17", "Be -1.37 3.74 -1.85", "Be 1.38 3.74 -1.85", "O -0.01 1.37 4.26"], "highest_saddle": ["W 0.00 0.00 0.00", "O 0.75 0.68 1.69", "O 0.76 -1.36 -1.24", "O -0.74 1.51 -1.09", "O -0.47 -1.66 1.30", "Be -2.09 0.73 -0.53", "Be 2.27 0.40 0.04", "O -1.86 0.65 1.20", "Be -0.65 -2.00 -0.98", "O -1.87 -0.95 -1.08", "Be 0.88 -1.04 2.00", "Be -0.61 1.53 1.97", "Be -1.91 -0.95 1.80", "Be 2.09 -1.84 -0.47", "O 2.36 1.48 -1.08", "O 2.14 -1.77 1.24", "Be -0.58 3.00 -0.45", "Be 0.79 -1.02 -2.81", "Be -0.60 1.41 -2.71", "Be 2.13 1.48 1.97", "O -0.57 2.96 1.23", "O 0.77 0.58 -3.17", "Be -1.95 -0.94 -2.77", "O 3.31 0.59 1.27", "O 3.40 -0.91 -1.02", "Be 2.06 1.43 -2.69", "O -0.60 -3.48 -1.07", "Be 2.17 2.97 -0.44", "Be -3.27 -1.75 -0.45", "O -0.61 -1.79 -3.23", "Be -0.54 -3.29 1.74", "O 0.81 -0.98 3.55", "O -3.36 1.42 -1.02", "O -1.93 0.61 -3.21", "O 2.12 2.94 1.23", "O -3.22 -1.71 1.19", "O -0.62 1.43 3.54", "O 0.79 3.70 -0.98", "Be 3.66 0.66 -1.39", "Be -3.29 1.42 1.76", "O -1.91 -0.93 3.42", "Be 3.47 -0.97 1.80", "O 2.15 -3.36 -1.00", "Be 0.77 0.62 4.02", "Be 0.78 3.74 1.76", "Be 0.80 -4.14 -0.46", "O 2.15 -1.78 -3.26", "O 0.78 -4.07 1.19", "O -1.93 3.74 -0.99", "Be 2.14 -3.33 1.76", "O 2.14 1.42 3.54", "O -0.57 2.95 -3.20", "Be -0.58 -1.74 3.99", "Be -0.58 -3.40 -2.77", "Be -3.29 2.98 -0.46", "Be -3.29 1.40 -2.69", "Be -1.94 0.62 4.00"]}, "warnings_in_any_run_including_those_set_aside": {"cutoff_below_recommended": "The cutoff of 420 eV is below the recommended 500 eV.", "changed_orbitals": "An atom's p, d or f electrons moved to other orbitals or atoms between two SCF runs.", "neb_electronic_states": "The barrier may be based on energies from two different electronic states.", "neb_end_point": "The first end point is at least 0.282 eV higher than another geometry on the same side of the energy maximum, so the barrier from this end point is underestimated.", "barrier_in_doubt": "The barrier may be inaccurate.", "changed_spin": "The magnetic moment of an atom or the cell changed by 0.3 Bohr magnetons between two SCF runs.", "lost_moment": "An atom or the cell lost its initial magnetic moment."}, "run_times": ["a first look at one charge, with several r²SCAN relaxations side by side, in our DFT code (145 atoms): 404 s on 16 vCPUs (AMD EPYC).", "a stretch of the search, which is many r²SCAN relaxations and elastic bands, in our DFT code, 17 runs (145 to 433 atoms): 1,952 to 7,168 s each on 16 vCPUs (AMD EPYC).", "r²SCAN single point, in our DFT code, 7 runs (145 atoms): 12 to 26 s each on 16 vCPUs (AMD EPYC).", "r²SCAN single point, at the higher cutoff and on the finer mesh, in our DFT code, 6 runs (433 atoms): 81 to 192 s each on 16 vCPUs (AMD EPYC).", "relaxations in r²SCAN and then in HSE06, in our DFT code, 4 runs (145 atoms): 77 to 246 s each on 16 vCPUs (AMD EPYC).", "elastic bands in r²SCAN and then in HSE06, with their ends' relaxations, in our DFT code, 2 runs (145 atoms): 876 to 1,556 s each on 16 vCPUs (AMD EPYC).", "HSE06 single point, in our DFT code, 2 runs (145 atoms): 62 to 114 s each on 16 vCPUs (AMD EPYC).", "r²SCAN single points that test a closed shell against spin-polarised states, in our DFT code (433 atoms): 388 s on 16 vCPUs (AMD EPYC).", "r²SCAN and HSE06 single points that test a closed shell against spin-polarised states, in our DFT code, 2 runs (145 atoms): 373 to 428 s each on 16 vCPUs (AMD EPYC)."]}